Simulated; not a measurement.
{"molecule": "HfCl(OH)2", "what": "How chlorodihydroxohafnium ionises, takes up an electron and breaks into ions, in the gas", "formula": "H2ClHfO2", "ligands": {"OH": "hydroxo"}, "about": "Each species is calculated as one molecule in vacuum, in its lowest form found. Molecules are chosen to fill series, and some have never been made.", "series": ["The ions of MCl(OH)2, in the gas", "The ions of Hf(OH)2X, in the gas", "The ions of HfClX2, in the gas", "The ions of HfClₙ(OH)2, in the gas", "The ions of HfCl₃₋ₙ(OH)ₙ, in the gas", "The ions of HfCl(OH)ₙ, in the gas", "Ions by the loss of Cl from MCl(OH)2, in the gas", "Ions by the loss of X from Hf(OH)2X, in the gas", "Ions by the loss of Cl from HfClX2, in the gas", "Ions by the loss of Cl from HfCl₃₋ₙ(OH)ₙ, in the gas", "Ions by the loss of Cl from HfCl(OH)ₙ, in the gas", "Ions by the loss of OH from MCl(OH)2, in the gas", "Ions by the loss of OH from Hf(OH)2X, in the gas", "Ions by the loss of X from HfClX2, in the gas", "Ions by the loss of OH from HfClₙ(OH)2, in the gas", "Ions by the loss of OH from HfCl₃₋ₙ(OH)ₙ, in the gas", "Ions by the loss of OH from HfCl(OH)ₙ, in the gas"], "method": {"program": "PySCF 2.15.1, with density fitting. Our own code converges most of its orbitals, by direct minimisation, moves the atoms, and does some of its sums in a faster order.", "structures": "Relaxed in ωB97X-D3(BJ) and def2-TZVP (def2-SVP on C and H past 12 atoms), with core potentials beyond Kr, and with diffuse s and p functions for an anion. Differences of its forces gave the harmonic vibrations. Hirshfeld's charges and spins rest on spherical, spin-restricted Hartree–Fock atoms in their ground configurations, with fractional fillings.", "search": "A neutral's shapes, conformers and spins were searched with the learned potential OrbMol-v2, and then with DFT. Each ion was relaxed in its likely spins, first in def2-SVP, from the neutral's structure, from forms that the potential proposed and, with up to 8 atoms, from stretched and bent ones. It's the lowest form that any start reached, even if its bonds changed. Other isomers weren't searched for, and may lie lower.", "energies": "Differences of single points on those structures, with all electrons and scalar relativity (X2C), in x2c-TZVPPall with diffuse s, p and d functions (on H, x2c-TZVPall with a diffuse s). Each electronic state is the lowest found in ωB97X-D3(BJ), and the other methods start from it. Open shells are unrestricted, and so is a singlet where that was found to lower it. The main method is ωB97M-V, whose VV10 term is added after convergence, and B2GP-PLYP is a double hybrid. Each species has the spin that is lowest in ωB97M-V, unless all three other functionals put another lower. PBE0, and r²SCAN more so, tend to spread a hole or an extra electron too widely, which makes such ions too stable. An anion counts only if it holds its electron, in ωB97M-V and at its own structure, since the energy of one that doesn't depends on the basis.", "CCSD(T)": "On BHandHLYP's determinant of the same state, in x2c-QZVPPall with diffuse s to f functions (on H, x2c-TZVPPall with diffuse s and p). The empty orbitals are cut to the natural ones with fillings over about 10⁻⁴, and MP2 adds the rest. The valence is correlated, with the outer core of groups 1 to 12 and the filled d shell of groups 13 and 14. It isn't extrapolated to a complete basis.", "shared_terms": "Every method's value includes the same spin–orbit shift, from two-component X2C with Boettger's screening, in a split-valence basis, with 30% exact and 70% non-collinear Slater exchange, whose spin part is scaled where a transition metal's spin would otherwise change. In tests that scaling itself lowered a state by up to 0.14 eV (2% of an ionisation energy), and which states had it isn't recorded. The shift can also miss much of a degenerate level's lowering, which matters most in small radicals of heavy metals. Adiabatic values and thresholds are for 0 K, with the same unscaled zero-point energies. Vertical ones have none. An affinity is positive where the anion lies below the neutral.", "neutrals_whose_search_was_refined_in_PBE0-D3(BJ)_in_dft": ["HfCl(OH)2", "Hf(OH)2", "OH"]}, "checks_against_measurements": ["On 24 measured vertical ionisation energies of transition metals' compounds (d⁰ and d¹⁰ halides and oxides, metallocenes and two carbonyls), ωB97M-V is off by a mean of 0.22 eV (2.3%), which passes the limit of 5% that was set beforehand, as do its trends. It had no case like this one, so this counts as unchecked.", "On 23 measured adiabatic ionisation energies of transition metals' compounds (small oxides, carbonyls, Cp compounds and three monofluorides), ωB97M-V is off by a mean of 0.22 eV (2.9%), which passes the limit of 5% that was set beforehand, as do its trends. It had no case like this one, so this counts as unchecked.", "On 36 measured adiabatic electron affinities of transition metals' compounds (mostly oxides and carbonyls, with only two halides), ωB97M-V is off by a mean of 0.20 eV (9.8%), which passes the limit of 12% that was set beforehand, as do its trends. It had no case like this one, so this counts as unchecked.", "On 14 measured vertical detachment energies (two thirds of them of metal halides' closed-shell anions), ωB97M-V is off by a mean of 0.13 eV (2.7%), but that is too few to judge. It gave no value for 1 more. Its mean signed error is -2.0%, and its largest is 0.22 eV. Its differences between related molecules are 17% off, and 5 of the 5 that are clearly not zero have the right sign. The other methods' mean errors are PBE0-D3(BJ) 11.1% on 14, r²SCAN-D4 15.0% on 14, B2GP-PLYP-D3(BJ) 5.4% on 14, CCSD(T) 1.2% on 14.", "On 16 measured thresholds of dissociative ionisation (of halomethanes, three hydrides and three carbonyls), ωB97M-V is off by a mean of 0.25 eV (2.1%), which passes the limit of 3% that was set beforehand, as do its trends. It had no case like this one, so this counts as unchecked.", "Vertical affinities and the other thresholds have no check of their own."], "check_of_the_search": "120 of these molecules, of up to 25 atoms, were drawn at random and calculated again from other starts, with twice the search. Of 63 main-group ones, 59 kept their ionisation energies and adiabatic affinity within 0.05 eV (about 0.5% of an ionisation energy), and in 1 a value changed by over 0.2 eV or only one search found the ion. Of 57 with a transition metal, 54 kept their ionisation energies and adiabatic affinity within 0.05 eV (about 0.5% of an ionisation energy), and in none a value changed by over 0.2 eV or only one search found the ion.", "check_in_a_second_code": "Psi4 1.11 repeated ωB97M-V's single points for 56 small molecules drawn at random, from its own first guess and with no search for the electronic state. Of 99 adiabatic ionisation energies and affinities, 88 agree within 0.02 eV (about 0.2% of an ionisation energy, or 1% of an affinity), and 9 differ by over 0.1 eV. In 8 of those Psi4's total energies are the higher, as they would be if it stopped in a higher state. The median difference is 0.3 meV. ", "ionisation": {"vertical_ionisation_energy": {"eV": {"ωB97M-V": 7.1, "PBE0-D3(BJ)": 7.18, "r²SCAN-D4": 7.24, "B2GP-PLYP-D3(BJ)": 7.11, "CCSD(T)": 7.11}, "agreement": "They agree on its sign, and span 0.14 eV (2% of ωB97M-V's).", "of_which_eV": {"spin–orbit": 0.01}}, "adiabatic_ionisation_energy": {"eV": {"ωB97M-V": 6.86, "PBE0-D3(BJ)": 6.88, "r²SCAN-D4": 6.92, "B2GP-PLYP-D3(BJ)": 6.88, "CCSD(T)": 6.91}, "agreement": "They agree on its sign, and span 0.06 eV (1% of ωB97M-V's).", "of_which_eV": {"zero-point": 0.04, "spin–orbit": -0.03}}, "the_ion's_relaxation_from_the_neutral's_structure_in_ωB97M-V_eV": -0.25, "the_orbital_that_is_emptied_in_ωB97M-V": {"percent_on": {"Hf 5d": 56, "Hf 6s": 38, "beyond the free atoms' filled and partly filled shells": 6}, "rms_radius_Å": 1.6, "without_that_electron_it_is_a": "singlet"}}, "attachment": {"vertical_electron_affinity": {"eV": {"ωB97M-V": 0.58, "PBE0-D3(BJ)": 0.53, "r²SCAN-D4": 0.44, "B2GP-PLYP-D3(BJ)": 0.64, "CCSD(T)": 0.72}, "agreement": "They agree on its sign, and span 0.28 eV (48% of ωB97M-V's).", "of_which_eV": {"spin–orbit": 0.0}}, "adiabatic_electron_affinity": {"eV": {"ωB97M-V": 0.74, "PBE0-D3(BJ)": 0.7, "r²SCAN-D4": 0.62, "B2GP-PLYP-D3(BJ)": 0.77, "CCSD(T)": 0.86}, "agreement": "They agree on its sign, and span 0.24 eV (32% of ωB97M-V's).", "of_which_eV": {"zero-point": 0.05, "spin–orbit": -0.02}}, "anion's_vertical_detachment_energy": {"eV": {"ωB97M-V": 1.27, "PBE0-D3(BJ)": 1.19, "r²SCAN-D4": 1.11, "B2GP-PLYP-D3(BJ)": 1.29, "CCSD(T)": 1.38}, "agreement": "They agree on its sign, and span 0.27 eV (21% of ωB97M-V's).", "of_which_eV": {"spin–orbit": 0.01}}, "the_ion's_relaxation_from_the_neutral's_structure_in_ωB97M-V_eV": -0.14, "the_extra_electron's_orbital_in_the_relaxed_anion_in_ωB97M-V": {"percent_on": {"Hf 6s": 46, "Hf 5d": 40, "beyond the free atoms' filled and partly filled shells": 8}, "rms_radius_Å": 2.2, "without_that_electron_it_is_a": "doublet"}}, "breaking": {"a_threshold_is": "The least energy that an electron has to bring, for two parts at rest in their lowest forms. An ion can appear later than that, since no barrier or rate of breaking is calculated, and attachment happens only at the molecule's resonances, which aren't calculated either. A negative threshold means that the step gives out energy. To break a bond into neutrals or an ion pair, an electron usually has to excite the molecule first, which can take several eV more than the energy given. Only the breaks that are listed were calculated, and another, such as one within a ligand or the loss of H2 or HX, may need less.", "breaks": [{"parts": [{"species": "Hf(OH)2", "name": "dihydroxohafnium", "spins": {"Hf(OH)2": "singlet", "Hf(OH)2⁺": "doublet", "Hf(OH)2⁻": "doublet"}, "in_ωB97M-V_eV": {"adiabatic ionisation energy": 6.66, "adiabatic electron affinity": 0.1}}, {"species": "Cl", "name": "chlorine atom", "spins": {"Cl": "doublet", "Cl⁺": "triplet", "Cl⁻": "singlet"}, "in_ωB97M-V_eV": {"adiabatic ionisation energy": 12.99, "adiabatic electron affinity": 3.59}}], "thresholds": [{"bond dissociation energy at 0 K": "HfCl(OH)2 → Hf(OH)2 + Cl", "eV": {"ωB97M-V": 5.03, "PBE0-D3(BJ)": 5.25, "r²SCAN-D4": 5.65, "B2GP-PLYP-D3(BJ)": 5.12, "CCSD(T)": 4.98}, "agreement": "They agree on its sign, and span 0.67 eV (13% of ωB97M-V's).", "of_which_eV": {"zero-point": -0.01, "spin–orbit": -0.01}}, {"dissociative ionisation": "e⁻ + HfCl(OH)2 → Hf(OH)2⁺ + Cl + 2 e⁻", "eV": {"ωB97M-V": 11.7, "PBE0-D3(BJ)": 11.63, "r²SCAN-D4": 11.76, "B2GP-PLYP-D3(BJ)": 11.67, "CCSD(T)": 11.71}, "agreement": "They agree on its sign, and span 0.13 eV (1% of ωB97M-V's).", "of_which_eV": {"zero-point": 0.01, "spin–orbit": -0.05}, "dissociation_energy_of_HfCl(OH)2⁺_into_these_in_ωB97M-V_eV": 4.83}, {"dissociative ionisation": "e⁻ + HfCl(OH)2 → Hf(OH)2 + Cl⁺ + 2 e⁻", "eV": {"ωB97M-V": 18.02, "PBE0-D3(BJ)": 18.23, "r²SCAN-D4": 18.68, "B2GP-PLYP-D3(BJ)": 18.01, "CCSD(T)": 17.88}, "agreement": "They agree on its sign, and span 0.80 eV (4% of ωB97M-V's).", "of_which_eV": {"zero-point": -0.01, "spin–orbit": 0.02}, "dissociation_energy_of_HfCl(OH)2⁺_into_these_in_ωB97M-V_eV": 11.16}, {"dissociative attachment": "e⁻ + HfCl(OH)2 → Hf(OH)2⁻ + Cl", "eV": {"ωB97M-V": 4.93, "PBE0-D3(BJ)": 5.0, "r²SCAN-D4": 5.17, "B2GP-PLYP-D3(BJ)": 4.98, "CCSD(T)": 4.82}, "agreement": "They agree on its sign, and span 0.35 eV (7% of ωB97M-V's).", "of_which_eV": {"zero-point": -0.08, "spin–orbit": -0.09}, "dissociation_energy_of_HfCl(OH)2⁻_into_these_in_ωB97M-V_eV": 5.67}, {"dissociative attachment": "e⁻ + HfCl(OH)2 → Hf(OH)2 + Cl⁻", "eV": {"ωB97M-V": 1.45, "PBE0-D3(BJ)": 1.74, "r²SCAN-D4": 2.08, "B2GP-PLYP-D3(BJ)": 1.61, "CCSD(T)": 1.45}, "agreement": "They agree on its sign, and span 0.63 eV (43% of ωB97M-V's).", "of_which_eV": {"zero-point": -0.01, "spin–orbit": 0.03}, "dissociation_energy_of_HfCl(OH)2⁻_into_these_in_ωB97M-V_eV": 2.19}, {"ion pair": "e⁻ + HfCl(OH)2 → Hf(OH)2⁺ + Cl⁻ + e⁻", "eV": {"ωB97M-V": 8.11, "PBE0-D3(BJ)": 8.11, "r²SCAN-D4": 8.19, "B2GP-PLYP-D3(BJ)": 8.16, "CCSD(T)": 8.18}, "agreement": "They agree on its sign, and span 0.08 eV (1% of ωB97M-V's).", "of_which_eV": {"zero-point": 0.01, "spin–orbit": -0.01}}]}, {"parts": [{"species": "HfCl(OH)", "name": "chloro(hydroxo)hafnium", "spins": {"HfCl(OH)": "singlet", "HfCl(OH)⁺": "doublet", "HfCl(OH)⁻": "doublet"}, "in_ωB97M-V_eV": {"adiabatic ionisation energy": 7.18, "adiabatic electron affinity": 0.69}}, {"species": "OH", "name": "hydroxyl radical", "spins": {"OH": "doublet", "OH⁺": "triplet", "OH⁻": "singlet"}, "in_ωB97M-V_eV": {"adiabatic ionisation energy": 12.98, "adiabatic electron affinity": 1.7}}], "thresholds": [{"bond dissociation energy at 0 K": "HfCl(OH)2 → HfCl(OH) + OH", "eV": {"ωB97M-V": 5.44, "PBE0-D3(BJ)": 5.63, "r²SCAN-D4": 5.74, "B2GP-PLYP-D3(BJ)": 5.56, "CCSD(T)": 5.45}, "agreement": "They agree on its sign, and span 0.30 eV (6% of ωB97M-V's).", "of_which_eV": {"zero-point": -0.1, "spin–orbit": -0.01}}, {"dissociative ionisation": "e⁻ + HfCl(OH)2 → HfCl(OH)⁺ + OH + 2 e⁻", "eV": {"ωB97M-V": 12.62, "PBE0-D3(BJ)": 12.47, "r²SCAN-D4": 12.58, "B2GP-PLYP-D3(BJ)": 12.61, "CCSD(T)": 12.69}, "agreement": "They agree on its sign, and span 0.22 eV (2% of ωB97M-V's).", "of_which_eV": {"zero-point": -0.09, "spin–orbit": 0.02}, "dissociation_energy_of_HfCl(OH)2⁺_into_these_in_ωB97M-V_eV": 5.76}, {"dissociative ionisation": "e⁻ + HfCl(OH)2 → HfCl(OH) + OH⁺ + 2 e⁻", "eV": {"ωB97M-V": 18.42, "PBE0-D3(BJ)": 18.58, "r²SCAN-D4": 18.73, "B2GP-PLYP-D3(BJ)": 18.49, "CCSD(T)": 18.38}, "agreement": "They agree on its sign, and span 0.35 eV (2% of ωB97M-V's).", "of_which_eV": {"zero-point": -0.14, "spin–orbit": -0.01}, "dissociation_energy_of_HfCl(OH)2⁺_into_these_in_ωB97M-V_eV": 11.56}, {"dissociative attachment": "e⁻ + HfCl(OH)2 → HfCl(OH)⁻ + OH", "eV": {"ωB97M-V": 4.75, "PBE0-D3(BJ)": 4.78, "r²SCAN-D4": 4.96, "B2GP-PLYP-D3(BJ)": 4.82, "CCSD(T)": 4.73}, "agreement": "They agree on its sign, and span 0.23 eV (5% of ωB97M-V's).", "of_which_eV": {"zero-point": -0.13, "spin–orbit": -0.06}, "dissociation_energy_of_HfCl(OH)2⁻_into_these_in_ωB97M-V_eV": 5.49}, {"dissociative attachment": "e⁻ + HfCl(OH)2 → HfCl(OH) + OH⁻", "eV": {"ωB97M-V": 3.73, "PBE0-D3(BJ)": 4.05, "r²SCAN-D4": 4.13, "B2GP-PLYP-D3(BJ)": 3.83, "CCSD(T)": 3.68}, "agreement": "They agree on its sign, and span 0.45 eV (12% of ωB97M-V's).", "of_which_eV": {"zero-point": -0.09, "spin–orbit": -0.01}, "dissociation_energy_of_HfCl(OH)2⁻_into_these_in_ωB97M-V_eV": 4.48}, {"ion pair": "e⁻ + HfCl(OH)2 → HfCl(OH)⁺ + OH⁻ + e⁻", "eV": {"ωB97M-V": 10.91, "PBE0-D3(BJ)": 10.89, "r²SCAN-D4": 10.97, "B2GP-PLYP-D3(BJ)": 10.88, "CCSD(T)": 10.91}, "agreement": "They agree on its sign, and span 0.09 eV (1% of ωB97M-V's).", "of_which_eV": {"zero-point": -0.08, "spin–orbit": 0.02}}]}], "notes": ["In ωB97M-V the lowest dissociative ionisation here is e⁻ + HfCl(OH)2 → Hf(OH)2⁺ + Cl + 2 e⁻, at 11.70 eV. It's the lowest in the other methods too.", "In ωB97M-V the lowest dissociative attachment here is e⁻ + HfCl(OH)2 → Hf(OH)2 + Cl⁻, at 1.45 eV. It's the lowest in the other methods too."]}, "structures": [{"species": "HfCl(OH)2", "spin": "doublet", "⟨S²⟩_in_ωB97M-V": 0.75, "in_ωB97X-D3(BJ)": {"parts": [{"part": "Hf", "count": 1, "Hirshfeld_charge_e": 0.65, "Hirshfeld_spin": 0.95}, {"part": "Cl", "count": 1, "distances_Å": {"Hf–Cl": 2.368}, "Hirshfeld_charge_e": -0.25, "Hirshfeld_spin": 0.02}, {"part": "OH", "count": 2, "distances_Å": {"Hf–O": 1.916}, "Hirshfeld_charge_e": -0.2, "Hirshfeld_spin": 0.01}], "angles_degrees": {"Cl–Hf–O": [120], "O–Hf–O": [120]}, "zero_point_energy_eV": 0.705, "harmonic_wavenumbers_cm⁻¹": "56 108 151 221 304 356 364 369 689 706 4022 4023", "atoms_Å": "Hf 0.000 0.000 0.000; Cl -1.685 1.601 0.450; O 0.648 -1.122 1.411; H 1.035 -1.723 2.041; O 0.720 -0.164 -1.768; H 1.141 -0.312 -2.609"}}, {"species": "HfCl(OH)2⁺", "spin": "singlet", "starts_relaxed": {"by the learned potential": 30, "by DFT": 7}, "in_ωB97X-D3(BJ)": {"parts": [{"part": "Hf", "count": 1, "Hirshfeld_charge_e": 1.25}, {"part": "Cl", "count": 1, "distances_Å": {"Hf–Cl": 2.288}, "Hirshfeld_charge_e": -0.09}, {"part": "OH", "count": 2, "distances_Å": {"Hf–O": 1.863}, "Hirshfeld_charge_e": -0.08}], "angles_degrees": {"Cl–Hf–O": [112, 113], "O–Hf–O": [114]}, "zero_point_energy_eV": 0.746, "harmonic_wavenumbers_cm⁻¹": "97 140 181 334 408 433 509 531 779 804 3907 3912", "atoms_Å": "Hf 0.000 0.000 0.000; Cl -0.977 1.989 0.569; O 0.931 -0.771 1.417; H 1.546 -1.050 2.100; O 0.994 0.126 -1.570; H 1.638 0.261 -2.269"}}, {"species": "HfCl(OH)2⁻", "spin": "singlet", "spins_relaxed": ["singlet", "triplet"], "starts_relaxed": {"by the learned potential": 52, "by DFT": 10}, "in_ωB97X-D3(BJ)": {"parts": [{"part": "Hf", "count": 1, "Hirshfeld_charge_e": 0.04}, {"part": "Cl", "count": 1, "distances_Å": {"Hf–Cl": 2.431}, "Hirshfeld_charge_e": -0.37}, {"part": "OH", "count": 2, "distances_Å": {"Hf–O": 1.979}, "Hirshfeld_charge_e": -0.34}], "angles_degrees": {"Cl–Hf–O": [121], "O–Hf–O": [116]}, "zero_point_energy_eV": 0.656, "harmonic_wavenumbers_cm⁻¹": "79 88 141 232 246 312 374 387 596 616 3750 3760", "atoms_Å": "Hf 0.000 0.000 0.000; Cl -1.260 1.926 0.783; O 0.063 -1.671 1.058; H 0.913 -1.772 1.512; O 0.527 -0.162 -1.900; H 1.470 0.021 -2.030"}}], "run_times": ["ωB97X-D3(BJ) relaxations of a neutral species, with its vibrations, and its single points in four functionals and with spin–orbit coupling, and its ions at that structure, its Hartree–Fock orbitals and its dipole in small fields, in PySCF, 5 runs (1 to 6 atoms): 20 to 671 s each on 4 vCPUs (AMD EPYC, Intel Xeon).", "CCSD(T) in a quadruple-zeta basis, in PySCF, 6 runs (6 atoms): 74 to 523 s each on 16 vCPUs (AMD EPYC, Intel Xeon).", "search over the ions' shapes, conformers and spins, with the learned potential OrbMol-v2, 3 runs (4 to 6 atoms): 27 to 43 s each on 4 vCPUs (AMD EPYC, Intel Xeon).", "ωB97X-D3(BJ) relaxations of a cation, with its vibrations, and its single points in four functionals and with spin–orbit coupling, in PySCF, 5 runs (1 to 6 atoms): 14 to 378 s each on 4 vCPUs (AMD EPYC).", "ωB97X-D3(BJ) relaxations of an anion, with its vibrations, and its single points in four functionals and with spin–orbit coupling, in PySCF, 5 runs (1 to 6 atoms): 13 to 608 s each on 4 vCPUs (AMD EPYC).", "CCSD(T) in a quadruple-zeta basis, in PySCF, 6 runs (4 to 5 atoms): 120 to 476 s each on 8 vCPUs (AMD EPYC, Intel Xeon).", "CCSD(T) in a quadruple-zeta basis, in PySCF, 6 runs (1 to 2 atoms): 6 to 10 s each on 4 vCPUs (AMD EPYC).", "search over shapes, conformers and spins, with the learned potential OrbMol-v2 (4 atoms): 20 s on 4 vCPUs (AMD EPYC)."]}